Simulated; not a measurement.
{"formula": "YZr4Ru5", "space_group": "P4/mmm", "property": "orbital make-up of the electronic states", "method": {"name": "r²SCAN, with Löwdin's projections of the states", "program": "our DFT code", "known_error": "In our tests on 61 crystals, our DFT code and VASP agreed within 0.05 eV on a centre and 1 point on a share nine times in ten, but another choice of orbitals often changes a share by 10 to 60% of itself, and typically moves a centre by 0.1 eV, or by 0.3 for an early metal's d and 0.7 for a metal's p."}, "notes": ["Our DFT code projects the states on free atoms' orbitals, made orthogonal by Löwdin's method, and our own script averages over energy, so counts and shares are approximate.", "A shell's centre is the mean energy of the middle 80% of its filled states, over all its element's atoms, and its marks are the means around their 10% and 90% points. Its count includes its share of the bonds, so a formally empty shell has one too.", "Energies are from the Fermi level, and states are counted down to −12 eV, or −17 for Y 4d and Zr 4d. A shell may have gaps between its marks, so its centre is a mean and needn't be a level. Weight in a distant band can pull a mark far out, and the centre too.", "Densities of states are of both spins, and are converged to about 5%, except beside narrow peaks and in dips. Those at the Fermi level are averaged over about 0.1 eV, so beside a steep edge they take in its tail.", "The rest of the states lies in shells that aren't named, such as most elements' outer s, or in no orbital, as between the atoms. Most metals' empty p shells aren't projected on, so their neighbours' counts and shares take in part of that weight.", "The d shell of Y is wide enough to take in part of the neighbours' states, so its weight in the filled states and at the Fermi level can be too high."], "values": {"filled_shells": {"Y 4d": {"electrons_per_atom": 2.1, "centre_eV": -2.18, "lower_mark_eV": -3.7, "upper_mark_eV": -0.6}, "Zr 4d": {"electrons_per_atom": 2.9, "centre_eV": -2.74, "lower_mark_eV": -4.2, "upper_mark_eV": -1.0}, "Ru 4d": {"electrons_per_atom": 7.4, "centre_eV": -2.42, "lower_mark_eV": -3.8, "upper_mark_eV": -1.2}}, "states_at_the_fermi_level_per_eV_per_atom": 0.26, "mean_states_per_eV_per_atom_in_ranges_from_the_fermi_level": {"−1.5 to 0 eV": 0.77, "−0.3 to 0 eV": 0.3, "0 to 0.3 eV": 0.24, "0 to 1.5 eV": 0.72}, "shares_at_the_fermi_level_percent": {"Ru 4d": 39, "Zr 4d": 28, "Y 4d": 9, "the rest": 24}, "states_at_the_fermi_level_per_eV_per_atom_of_its_element": {"Y 4d": 0.22, "Zr 4d": 0.18, "Ru 4d": 0.2}}, "structure": {"cell": {"a": 3.28, "c": 16.551}, "sites": [["Y", "1a", 0, 0, 0], ["Zr", "2g", 0, 0, 0.203], ["Zr", "2g", 0, 0, 0.4012], ["Ru", "1d", 0.5, 0.5, 0.5], ["Ru", "2h", 0.5, 0.5, 0.1131], ["Ru", "2h", 0.5, 0.5, 0.3055]], "relaxed_in": "r²SCAN", "starting_structure": "a calculated one from the Open Quantum Materials Database"}, "ground_state": {"method": "r²SCAN", "program": "our DFT code", "energy_above_hull_meV_per_atom": 0, "magnetic_order": "none"}, "notes_on_the_results": {"notes": ["Within 1.5 eV of the Fermi level the density of states, per eV and atom and averaged over about 0.1 eV, is highest (1.65) at the lower end of that range. Within 1.5 eV of the Fermi level it is lowest (0.23) at +0.35 eV."]}, "run_times": {"this_property": ["Our DFT code, r²SCAN single point with density of states (10 atoms, 363 k-points, 1,600-point k-mesh for the density of states): 18 s on 16 vCPUs (AMD EPYC)."]}}